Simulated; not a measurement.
{"title": "First ligand exchange, on β-Si₃N₄(0001) with 6.0 OH and 6.0 NH per nm²: AlMe₃ monomer binds at O–H and loses Me as CH₄", "sort": "first ligand exchange", "process": "Steps of this sort occur in a precursor's half-cycle of atomic layer deposition. These molecules and this surface are one of many combinations that were calculated for comparison, and need not be a working process.", "equation": "O–H* + AlMe₃ → O–AlMe₂* + CH₄", "notation": "A star marks what is bound to the surface. Me is methyl. AlMe₃ arrives as a monomer. Such compounds can form dimers or chains, and the energies leave out what it takes to part those.", "surface": "β-Si₃N₄(0001) with 6.0 OH and 6.0 NH per nm²", "molecules": ["AlMe₃, trimethylaluminium (TMA)", "CH₄, methane"], "series": [{"series": "on several surfaces: AlMe₃ monomer binds at X–H and loses Me as CH₄", "what_changes": "the surface", "here": "β-Si₃N₄(0001) with 6.0 OH and 6.0 NH per nm²"}, {"series": "on β-Si₃N₄(0001) with 6.0 OH and 6.0 NH per nm²: MMe₃ binds at O–H and loses Me as CH₄", "what_changes": "the central atom M", "here": "Al (monomer)"}], "method": {"slab": "The slab was cut from the bulk crystal, with five atomic planes. Its lowest layers are held at the bulk's places, and their cut bonds are capped with H. Its top was annealed with the learned potential PET-MAD-S 1.6, and r²SCAN+rVV10 then chose among several forms. The cell has r²SCAN+rVV10's own lattice constants. The crystal's own narrow channels run straight through the slab, to its held back. Its lowest empty level lies at its back. For this record DFT relaxed all but the 60 held atoms of the slab's 150 (Si₄₅N₆₀H₃₆O₉), in a periodic cell of 13.16 by 13.16 Å at 120° (1.50 nm²) that is 25 Å high. Any DFT that went into making the slab beforehand, as for its lattice constants, was done in our DFT code, another plane-wave PAW code.", "dft": "Plane-wave PAW DFT in VASP 6.6.1, with a cutoff of 500 eV, the Γ point alone, Gaussian smearing of 0.01 eV and a dipole correction. Each gas is one molecule in a box, at the same cutoff. The PAW datasets are VASP's Al, C_GW_new, H_GW, N_GW_new, O_GW_new and Si, whose projectors are applied in real space on slabs. Structures were converged on r²SCAN+rVV10's own forces, to 0.03 eV/Å unless a doubt says otherwise, by our optimiser, in which a learned potential only chooses the next point. Each energy is then a single point from a fresh start, with its total moment held at a whole number. Where a closed shell on a slab had orbitals that polarise easily, or a narrow gap, a start with opposed moments was tried too, and a triplet if that won, if the gap was narrow or, in r²SCAN+rVV10, if one atom had filled and empty levels close together. A molecule with a small gap was tried at other total moments. Other methods began from r²SCAN+rVV10's moments, and on a slab kept an open shell's total. The lowest state is given, and that search can miss a lower one. The values in HSE06-D3(BJ), rev-vdW-DF2 and RPBE are such single points on r²SCAN+rVV10's structures, and not those methods' own minima or saddles. RPBE has no dispersion term, so can put a state that dispersion binds, as it does a large adsorbed molecule, far too high. Short launches in RPBE start each run, seed its spins, and print the charges of r²SCAN+rVV10's orbitals, which they then hold still. Their energies and forces, of which VASP can warn, aren't used.", "search": "Paths were searched with the potential PET-MAD (PET-MAD-S 1.6, learned from r²SCAN without spin), with D3(BJ) added. From 4 choices of reacting atoms it relaxed 197 poses with the bonds half made, tried to climb from 32 of them to saddles, and drove the bonds from 20 other starts, and found 52 paths, repeats included. The choices were of these sorts: at an OH bonded to one Si, with that group's own hydrogen; at an OH bonded to one Si, with that group's own hydrogen, from a start that also touches an OH bonded to one Si. A second learned potential made 148 further searches for saddles and relaxed 200 poses of the adsorbed gas. 6 of the lowest paths were then tried in DFT. The record gives one that runs downhill from the gas if there is one, and otherwise the lowest, preferring those without side reactions. Each saddle has a negative curvature in DFT, and was followed down on both sides. A lower path, or another reaction altogether, may exist. Any barrier between the gas and the path's start wasn't searched for in DFT.", "clusters": "A value “on a cluster” is the slab's in HSE06-D3(BJ), plus the named method's less HSE06-D3(BJ)'s on C3H16AlNO2Si2, which is cut from each structure around the reacting atoms, with H on its 5 cut bonds. A gas is its own cluster. Those runs are PySCF's, all-electron and scalar-relativistic (X2C), with density fitting and no counterpoise correction. The functionals are in x2c-TZVPPall with added diffuse functions, and the VV10 and rVV10 terms are evaluated on densities that were converged without them. CCSD(T) is on restricted Hartree–Fock orbitals in x2c-TZVPPall, with a frozen core, and without the empty natural orbitals that MP2 and HSE06 hardly fill. MP2 adds those orbitals and the step to x2c-QZVPPall with diffuse functions, without extrapolating. Whatever the cluster leaves out, such as most of a molecule's binding by dispersion, stays the hybrid's. As a test of the cut, the change from r²SCAN+rVV10 to HSE06-D3(BJ) in the barrier differs by 0.00 eV between cluster and slab, or 0% of that value. In six other cases, ωB97M-V's values on a cluster lay a mean 0.07 eV (6%) from its values on the whole slab in our DFT code, mostly binding more, and 0.19 eV (25%) for one adsorption.", "zero_point_terms": "They are harmonic, from the vibrations of 19 atoms at and around the reacting bonds, with all the others held. Each is for r²SCAN+rVV10's own states, and needn't suit a method whose value is between others. DFT's are from central differences of 0.03 Å, which soften the turning of an X–H, so that a free H₂'s or HF's reads up to about 200i cm⁻¹. "}, "known_errors": ["This sort of step missed our check against measurements. Against 4 measured apparent activation energies, of silanes with silica's OH and of water with Al–CH₃, with zero-point terms added, r²SCAN+rVV10 was off by 0.27 eV on average (31% of their mean size), and too low in 2. On the same structures the error was 0.26 eV (30%) in HSE06-D3(BJ), 0.28 eV (33%) in rev-vdW-DF2, 0.48 eV (56%) in RPBE. Of 5 differences over 0.3 eV between those cases, r²SCAN+rVV10 had the right sign in 3, and was off by 0.45 eV (55%) on average. One reference was measured in supercritical CO₂, and one is our slope through two measured rates. No barrier of a metal precursor, or on a nitride, was checked. As a rough test of energies, one molecule's ligand exchanges in r²SCAN+rVV10 released this share of a whole cycle's measured heat, which includes the film's condensation: 72% for Al₂O₃. These checks, and any counts of repeated searches, are from calculations in our DFT code, another code. On our DFT code's structures for 81 cases, VASP's barriers and energies differed from that code's by a mean 0.016 eV in r²SCAN+rVV10 (1.4% of their mean size), by 0.009 eV or less in HSE06-D3(BJ) and RPBE (under 1%), and by 0.031 eV in rev-vdW-DF2 (3%). In the 38 quickest of 64 cases that were repeated whole, r²SCAN+rVV10's values differed by a median 0.013 eV (1%). But three of those searches ended with another path or site, and had values up to fourfold, or 1.5 eV, apart.", "In 97 random steps of this kind, searched with one potential, a second search with twice the tries found a path more than 0.1 eV lower, or one with no barrier, in 16, where barriers averaged 0.9 eV. Three slower ones hadn't ended, and neither search can find a mechanism that wasn't among its routes.", "In our DFT code, a finer k-mesh moved barriers and reaction energies by under 0.01 eV on average (under 1%), and by 0.17 eV at most.", "Energies are electronic ones, extrapolated to no smearing, with no zero-point, thermal or entropy terms and no spin–orbit coupling. They hold for this slab and coverage, and the slab's size wasn't varied for this case."], "reacting_bonds": {"site_and_mechanism": "at an OH bonded to one Si, with that group's own hydrogen, from a start that also touches an OH bonded to one Si (as the search began, since a pair that it drew together doesn't meet on the path)", "bonds_to_form": ["H144–C152", "Al151–O141"], "bonds_to_break": ["O141–H144", "Al151–C152"], "pairs_that_the_search_drew_together": ["Al151–O135"]}, "outcome": "One saddle was found on the path.", "values": [{"quantity": "barrier", "definition": "The energy of the saddle less that of the adsorbed complex. The path itself starts 0.11 eV above the latter, and no barrier between those two was calculated.", "eV": {"r²SCAN+rVV10": 0.63, "CCSD(T) on a cluster": 0.79, "HSE06-D3(BJ)": 0.66, "rev-vdW-DF2": 0.58, "RPBE": 0.54, "ωB97M-V on a cluster": 0.76}, "agreement": "The slab's 3 methods with dispersion span 0.08 eV, or 13% of r²SCAN+rVV10's value.", "zero_point_term_to_add_eV": {"r²SCAN+rVV10": -0.08}}, {"quantity": "saddle's energy from the gas", "definition": "The energy of the saddle less that of the reactants apart. It's negative where the saddle lies below the gas's level.", "eV": {"r²SCAN+rVV10": -0.58, "CCSD(T) on a cluster": -0.42, "HSE06-D3(BJ)": -0.53, "rev-vdW-DF2": -0.44, "RPBE": 0.44, "ωB97M-V on a cluster": -0.44}, "agreement": "The slab's 3 methods with dispersion agree on the sign, and span 0.14 eV, or 24% of r²SCAN+rVV10's value. RPBE, without dispersion, has the opposite sign to r²SCAN+rVV10.", "zero_point_term_to_add_eV": {"r²SCAN+rVV10": -0.03}}, {"quantity": "reverse barrier", "definition": "The energy of the saddle less that of the path's end.", "eV": {"r²SCAN+rVV10": 1.71, "CCSD(T) on a cluster": 1.92, "HSE06-D3(BJ)": 1.74, "rev-vdW-DF2": 1.71, "RPBE": 1.82, "ωB97M-V on a cluster": 1.88}, "agreement": "The slab's 3 methods with dispersion span 0.03 eV, or 2% of r²SCAN+rVV10's value.", "zero_point_term_to_add_eV": {"r²SCAN+rVV10": -0.1}}, {"quantity": "adsorption energy", "definition": "The energy of the adsorbed complex less that of the reactants apart. It's negative where the gas binds, before it reacts. Only places near the reacting sites were searched.", "eV": {"r²SCAN+rVV10": -1.2, "CCSD(T) on a cluster": -1.21, "HSE06-D3(BJ)": -1.19, "rev-vdW-DF2": -1.02, "RPBE": -0.1, "ωB97M-V on a cluster": -1.2}, "agreement": "The slab's 3 methods with dispersion agree on the sign, and span 0.18 eV, or 15% of r²SCAN+rVV10's value. RPBE, without dispersion, has the same sign as r²SCAN+rVV10.", "zero_point_term_to_add_eV": {"r²SCAN+rVV10": 0.05}}, {"quantity": "reaction energy", "definition": "The energy of the products apart less that of the reactants apart. It's negative where the step releases energy. The surface after was relaxed from this path's end, and may not be in its lowest form.", "eV": {"r²SCAN+rVV10": -2.0, "CCSD(T) on a cluster": -2.09, "HSE06-D3(BJ)": -2.0, "rev-vdW-DF2": -1.93, "RPBE": -1.52, "ωB97M-V on a cluster": -2.04}, "agreement": "The slab's 3 methods with dispersion agree on the sign, and span 0.07 eV, or 4% of r²SCAN+rVV10's value. RPBE, without dispersion, has the same sign as r²SCAN+rVV10.", "zero_point_term_to_add_eV": {"r²SCAN+rVV10": 0.02}}, {"quantity": "reaction energy to the lowest product found", "definition": "The same equation's energy, to the lowest product of a separate search over sites and conformers, which a learned potential proposed and DFT relaxed. No path to that product was calculated. This case's series take this value. Its route or site, before it relaxed: at an OH bonded to one Si, with that group's own hydrogen, from a start that also touches an OH bonded to one Si. In it O135 is bonded to H138 and Si87; O141 is bonded to Si90 and Al151; Al151 is bonded to O141, C152, C160 and N97. It's the lower of the two in r²SCAN+rVV10, but in RPBE the product of the plain reaction energy lies lower.", "eV": {"r²SCAN+rVV10": -2.22, "HSE06-D3(BJ)": -2.19, "rev-vdW-DF2": -2.01, "RPBE": -1.19}, "agreement": "The slab's 3 methods with dispersion agree on the sign, and span 0.21 eV, or 9% of r²SCAN+rVV10's value. RPBE, without dispersion, has the same sign as r²SCAN+rVV10."}, {"quantity": "reaction energy before anything leaves", "definition": "The energy of the path's end less that of the reactants apart.", "eV": {"r²SCAN+rVV10": -2.29, "CCSD(T) on a cluster": -2.34, "HSE06-D3(BJ)": -2.27, "rev-vdW-DF2": -2.16, "RPBE": -1.38, "ωB97M-V on a cluster": -2.32}, "agreement": "The slab's 3 methods with dispersion agree on the sign, and span 0.13 eV, or 6% of r²SCAN+rVV10's value. RPBE, without dispersion, has the same sign as r²SCAN+rVV10.", "zero_point_term_to_add_eV": {"r²SCAN+rVV10": 0.07}}, {"quantity": "desorption energy of what leaves", "definition": "The energy of the products apart less that of the path's end. It includes the surface's relaxation afterwards, and no barrier to it was searched for.", "eV": {"r²SCAN+rVV10": 0.29, "CCSD(T) on a cluster": 0.26, "HSE06-D3(BJ)": 0.27, "rev-vdW-DF2": 0.22, "RPBE": -0.14, "ωB97M-V on a cluster": 0.28}, "agreement": "The slab's 3 methods with dispersion agree on the sign, and span 0.07 eV, or 24% of r²SCAN+rVV10's value. RPBE, without dispersion, has the opposite sign to r²SCAN+rVV10.", "zero_point_term_to_add_eV": {"r²SCAN+rVV10": -0.05}}], "rate_constants": {"about": "log₁₀ of rates in s⁻¹ over one saddle at one site, by harmonic transition-state theory. Each takes its method's energies, and r²SCAN+rVV10's quantum vibrations of the atoms that the zero-point terms cover, with those under 50 cm⁻¹ raised to that. The spread is that of the methods with dispersion. It isn't the whole error, since tunnelling, other paths, anharmonic motion and the other atoms' entropy are left out. None is given where a barrier is too low for the theory, or from a molecule that the method binds by under 3kT. They haven't been checked against measurements, and aren't rates of growth or etching.", "tables": [{"of": "From the gas over the saddle. It's for a free site and an ideal gas at 1 Torr, and holds while adsorbed molecules mostly desorb again. None is given where they would mostly fill the site.", "rates": [{"celsius": 200, "log10_per_second": {"r²SCAN+rVV10": null, "CCSD(T) on a cluster": 4.5, "HSE06-D3(BJ)": null, "rev-vdW-DF2": 4.8, "RPBE": -4.6, "ωB97M-V on a cluster": 4.7}}, {"celsius": 300, "log10_per_second": {"r²SCAN+rVV10": null, "CCSD(T) on a cluster": 3.8, "HSE06-D3(BJ)": 4.7, "rev-vdW-DF2": 3.9, "RPBE": -3.8, "ωB97M-V on a cluster": 3.9}}, {"celsius": 400, "log10_per_second": {"r²SCAN+rVV10": 4.4, "CCSD(T) on a cluster": 3.2, "HSE06-D3(BJ)": 4.0, "rev-vdW-DF2": 3.4, "RPBE": -3.2, "ωB97M-V on a cluster": 3.4}, "spread_in_decades": 1.2}]}, {"of": "From the adsorbed complex over the saddle. The molecule can desorb instead, so this doesn't rank gases by how readily they react.", "rates": [{"celsius": 100, "log10_per_second": {"r²SCAN+rVV10": 5.2, "CCSD(T) on a cluster": 3.0, "HSE06-D3(BJ)": 4.7, "rev-vdW-DF2": 5.8, "RPBE": null, "ωB97M-V on a cluster": 3.4}, "spread_in_decades": 2.8}, {"celsius": 200, "log10_per_second": {"r²SCAN+rVV10": 6.8, "CCSD(T) on a cluster": 5.0, "HSE06-D3(BJ)": 6.4, "rev-vdW-DF2": 7.3, "RPBE": null, "ωB97M-V on a cluster": 5.4}, "spread_in_decades": 2.3}, {"celsius": 300, "log10_per_second": {"r²SCAN+rVV10": 7.9, "CCSD(T) on a cluster": 6.4, "HSE06-D3(BJ)": 7.5, "rev-vdW-DF2": 8.3, "RPBE": null, "ωB97M-V on a cluster": 6.7}, "spread_in_decades": 1.9}, {"celsius": 400, "log10_per_second": {"r²SCAN+rVV10": 8.6, "CCSD(T) on a cluster": 7.4, "HSE06-D3(BJ)": 8.3, "rev-vdW-DF2": 9.0, "RPBE": null, "ωB97M-V on a cluster": 7.6}, "spread_in_decades": 1.6}]}, {"of": "Backwards from the path's end over the saddle. The molecule can desorb instead, so this doesn't rank gases by how readily they react.", "rates": [{"celsius": 100, "log10_per_second": {"r²SCAN+rVV10": -10.6, "CCSD(T) on a cluster": -13.4, "HSE06-D3(BJ)": -11.0, "rev-vdW-DF2": -10.6, "RPBE": null, "ωB97M-V on a cluster": -12.8}, "spread_in_decades": 2.8}, {"celsius": 200, "log10_per_second": {"r²SCAN+rVV10": -6.1, "CCSD(T) on a cluster": -8.3, "HSE06-D3(BJ)": -6.4, "rev-vdW-DF2": -6.1, "RPBE": null, "ωB97M-V on a cluster": -7.9}, "spread_in_decades": 2.2}, {"celsius": 300, "log10_per_second": {"r²SCAN+rVV10": -3.2, "CCSD(T) on a cluster": -5.0, "HSE06-D3(BJ)": -3.4, "rev-vdW-DF2": -3.2, "RPBE": null, "ωB97M-V on a cluster": -4.6}, "spread_in_decades": 1.8}, {"celsius": 400, "log10_per_second": {"r²SCAN+rVV10": -1.1, "CCSD(T) on a cluster": -2.6, "HSE06-D3(BJ)": -1.3, "rev-vdW-DF2": -1.1, "RPBE": null, "ωB97M-V on a cluster": -2.3}, "spread_in_decades": 1.5}]}]}, "notes": ["HSE06-D3(BJ)'s exact exchange is on VASP's coarser grid (PRECFOCK = Fast). "], "states": {"about": "All of these are r²SCAN+rVV10's, unless a key names another method. An atom's number is its place in the cell, and a bonded neighbour is any atom within about 1.3 times the sum of the covalent radii, which at a saddle can be a mere contact. Energies count from the surface before the step, with any arriving gas far away. An imaginary wavenumber is from DFT's curvature along a direction that the optimiser's model gave, so its size is roughly a lower limit. Stiff vibrations are the harmonic ones above 1300 cm⁻¹, of the atoms around the reacting bonds alone. A slab's gap and edges are those of the whole thin slab at its k-points, surface states and underside included, so they aren't the material's own. Where a molecule has no bound empty level, its LUMO is a state of its box. The dipole is the whole cell's, and is positive where its positive end is on top. Bader's charges are from VASP's smooth valence density, in basins that critic2 found, and in tests lay up to 0.23 e from those of our DFT code (about 6% of Si's, and 10% of H's). ", "in_order": [{"state": "the surface before the step", "is": "a minimum", "lengths_Å": {"O141–H144": 0.97}, "stiff_vibrations_per_cm": [3605, 3608], "bonded_neighbours_Å": {"O135": "H138 0.97, Si87 1.63", "O141": "H144 0.97, Si90 1.63", "H144": "O141 0.97"}, "bader_charges_e": {"O135": -1.49, "O141": -1.49, "H144": 0.67}, "gap_eV": {"r²SCAN+rVV10": 4.63, "HSE06-D3(BJ)": 5.02}, "band_edges_from_the_vacuum_eV": {"r²SCAN+rVV10": {"highest_filled": -6.62, "lowest_empty": -1.99}, "HSE06-D3(BJ)": {"highest_filled": -7.26, "lowest_empty": -2.24}}, "dipole_e_Å": -1.22}, {"state": "the arriving gas", "is": "a molecule of AlC₃H₉", "lengths_Å": {"Al151–C152": 1.95}, "bonded_neighbours_Å": {"Al151": "C156 1.95, C152 1.95, C160 1.95", "C152": "H155 1.09, H154 1.10, H153 1.10, Al151 1.95"}, "bader_charges_e": {"Al151": 2.25, "C152": -0.64}, "homo_lumo_gap_eV": {"r²SCAN+rVV10": 5.73, "HSE06-D3(BJ)": 6.39}}, {"state": "the adsorbed complex", "is": "a minimum off the path, the lowest that was found with the gas whole, which may lie at another site", "energy_eV": -1.2, "lengths_Å": {"Al151–C152": 1.96, "Al151–O141": 1.96, "Al151–Si90": 3.37}, "bonded_neighbours_Å": {"Si90": "O141 1.66, N102 1.71, N96 1.71, N84 1.72", "O141": "H144 1.02, Si90 1.66, Al151 1.96", "Al151": "O141 1.96, C152 1.96, C160 1.98, C156 1.98", "C152": "H153 1.10, H154 1.10, H155 1.10, Al151 1.96"}, "bader_charges_e": {"Si90": 3.13, "O141": -1.57, "Al151": 2.32, "C152": -0.65, "sum over the atoms from the gas": 0.04}, "gap_eV": {"r²SCAN+rVV10": 4.31, "HSE06-D3(BJ)": 4.66}, "dipole_e_Å": -1.28}, {"state": "the path's start", "is": "a minimum", "energy_eV": -1.1, "lengths_Å": {"H144–C152": 2.8, "Al151–O141": 1.98, "O141–H144": 1.01, "Al151–C152": 1.97, "Al151–O135": 4.67}}, {"state": "the saddle", "is": "a saddle", "energy_eV": -0.58, "lengths_Å": {"H144–C152": 1.59, "Al151–O141": 1.93, "O141–H144": 1.12, "Al151–C152": 2.08, "Al151–O135": 4.43}, "angles_deg": {"O141–H144–C152": 150, "Al151–C152–H144": 59, "H144–O141–Al151": 69, "C152–Al151–O141": 82}, "imaginary_wavenumber_per_cm": 929, "bonded_neighbours_Å": {"O135": "H138 0.97, Si87 1.63", "O141": "H144 1.12, Si90 1.64, Al151 1.93", "H144": "O141 1.12, Al151 1.85", "Al151": "H144 1.85, O141 1.93, C156 1.95, C160 1.95, C152 2.08", "C152": "H154 1.09, H155 1.10, H153 1.10, Al151 2.08"}, "bader_charges_e": {"O135": -1.49, "O141": -1.57, "H144": 0.56, "Al151": 2.32, "C152": -0.68}, "gap_eV": {"r²SCAN+rVV10": 4.64, "HSE06-D3(BJ)": 5.01}, "dipole_e_Å": -1.1}, {"state": "the path's end", "is": "a minimum", "energy_eV": -2.29, "lengths_Å": {"H144–C152": 1.1, "Al151–O141": 1.73, "O141–H144": 2.59, "Al151–C152": 2.85, "Al151–O135": 4.32}, "bonded_neighbours_Å": {"O135": "H138 0.97, Si87 1.64", "O141": "Si90 1.61, Al151 1.73", "H144": "C152 1.10", "Al151": "O141 1.73, C156 1.94, C160 1.94", "C152": "H155 1.09, H154 1.09, H153 1.09, H144 1.10"}, "bader_charges_e": {"O135": -1.49, "O141": -1.65, "H144": -0.06, "Al151": 2.31, "C152": 0.03}, "gap_eV": {"r²SCAN+rVV10": 4.64, "HSE06-D3(BJ)": 5.01}, "dipole_e_Å": -0.78}, {"state": "the surface after the step", "is": "a minimum", "lengths_Å": {"Al151–O141": 1.73, "Al151–O135": 4.2}, "bonded_neighbours_Å": {"O135": "H138 0.97, Si87 1.64", "O141": "Si90 1.62, Al151 1.73", "Al151": "O141 1.73, C156 1.93, C160 1.94"}, "bader_charges_e": {"O135": -1.5, "O141": -1.64, "Al151": 2.3}, "gap_eV": {"r²SCAN+rVV10": 4.63, "HSE06-D3(BJ)": 5.01}, "band_edges_from_the_vacuum_eV": {"r²SCAN+rVV10": {"highest_filled": -6.17, "lowest_empty": -1.53}, "HSE06-D3(BJ)": {"highest_filled": -6.8, "lowest_empty": -1.79}}, "dipole_e_Å": -0.85}, {"state": "the leaving gas", "is": "a molecule of CH₄", "lengths_Å": {"H144–C152": 1.09}, "bonded_neighbours_Å": {"H144": "C152 1.09", "C152": "H155 1.09, H153 1.09, H144 1.09, H154 1.09"}, "bader_charges_e": {"H144": 0.01, "C152": 0.01}, "homo_lumo_gap_eV": {"r²SCAN+rVV10": 9.67, "HSE06-D3(BJ)": 10.15}}]}, "structures": {"about": "Positions in Å of the reacting groups and the atoms that hold them, with the vacuum along +z. The slab is periodic in its plane, so two bonded atoms may be printed a cell apart. The minima and saddles are r²SCAN+rVV10's.", "the path's start": "Si87 8.11 6.01 13.02; Si90 10.46 7.80 12.99; O135 8.63 5.17 14.32; H138 8.43 4.22 14.24; O141 11.08 8.67 14.26; H144 11.95 9.08 13.98; Al151 10.82 8.82 16.22; C152 12.64 9.43 16.67; H153 12.71 9.62 17.75; H154 12.95 10.37 16.19; H155 13.42 8.69 16.45; C156 10.33 6.99 16.72; H157 11.09 6.25 16.44; H158 9.38 6.65 16.29; H159 10.22 6.90 17.81; C160 9.45 10.25 16.30; H161 9.19 10.48 17.34; H162 9.84 11.19 15.89; H163 8.50 10.01 15.81", "the saddle": "Si87 8.11 6.01 13.01; Si90 10.46 7.81 13.00; O135 8.64 5.17 14.31; H138 8.45 4.22 14.23; O141 10.88 8.67 14.34; H144 11.82 8.79 14.93; Al151 10.50 8.71 16.23; C152 12.55 9.01 16.32; H153 12.43 9.07 17.42; H154 13.04 9.95 16.06; H155 13.27 8.20 16.18; C156 10.00 6.95 16.90; H157 10.66 6.15 16.53; H158 8.98 6.67 16.62; H159 10.06 6.92 17.99; C160 9.45 10.33 16.54; H161 9.32 10.53 17.61; H162 9.90 11.23 16.12; H163 8.44 10.22 16.13", "the path's end": "Si87 8.11 6.01 13.01; Si90 10.48 7.84 13.02; O135 8.64 5.18 14.32; H138 8.46 4.23 14.23; O141 10.92 8.71 14.31; H144 12.94 9.10 15.88; Al151 10.59 8.64 16.01; C152 13.09 9.86 16.65; H153 12.25 9.95 17.34; H154 13.26 10.82 16.16; H155 13.98 9.56 17.21; C156 10.96 6.95 16.88; H157 11.95 6.55 16.62; H158 10.23 6.20 16.55; H159 10.90 7.00 17.97; C160 9.55 10.15 16.64; H161 9.53 10.25 17.73; H162 9.90 11.11 16.23; H163 8.50 10.04 16.32"}, "run_times": ["search for the step's paths with the learned potential PET-MAD and D3(BJ) (163 atoms): 4,527 s on 16 vCPUs (AMD EPYC).", "first guesses at the step's saddles with the learned potential PET-MAD and D3(BJ) (163 atoms): 1,079 s on 16 vCPUs (AMD EPYC).", "searches for saddles and their ends with a learned potential, and not DFT, 3 runs (163 atoms): 22 to 93 s each on one shared H100.", "relaxations with a learned potential, and not DFT, 2 runs (158 to 163 atoms): 33 to 46 s each on one shared H100.", "checks of the proposed structures with the learned potential PET-MAD and D3(BJ), 2 runs (163 atoms): 64 to 365 s each on 8 vCPUs (AMD EPYC).", "search for the lowest product with the learned potential PET-MAD and D3(BJ) (163 atoms): 941 s on 16 vCPUs (Intel Xeon).", "single points of a molecule or a capped cluster in HSE06-D3(BJ), ωB97M-V, r²SCAN+rVV10, in a triple-zeta basis, in PySCF, 7 runs (5 to 25 atoms): 11 to 195 s each on 8 vCPUs (AMD EPYC).", "CCSD(T) of a molecule or a capped cluster in a triple-zeta basis, with MP2 in a quadruple-zeta one, in PySCF, 3 runs (5 to 13 atoms): 7 to 125 s each on 8 vCPUs (AMD EPYC).", "CCSD(T) of a molecule or a capped cluster in a triple-zeta basis, with MP2 in a quadruple-zeta one, in PySCF, 4 runs (20 to 25 atoms): 572 to 1,073 s each on 16 vCPUs (Intel Xeon)."]}